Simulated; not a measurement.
{"formula": "Sr3YSn12", "space_group": "P4/mmm", "property": "Mössbauer parameters", "of": {"nucleus": "119Sn"}, "method": {"name": "r²SCAN", "program": "dft", "known_error": "In our tests its isomer shifts missed 27 measured ones by 0.12 mm/s on average, and its splittings were typically a quarter off, and too large for tin(II)."}, "notes": ["The parameters are for atoms at rest. Velocities are for the γ ray of 23.87 keV. The splitting has the sign of eQVzz, for the excited level's tabulated quadrupole moment Q of −132 mb (Stone, IAEA, INDC(NDS)-0833, 2021). A site's number counts its element's sites in the structure's order.", "The isomer shift is against CaSnO₃ or SnO₂, from the density at the nucleus by a straight line that is fitted to the measured shifts of 27 sites. How well it ranks similar crystals hasn't been tested.", "Spin–orbit coupling is left out, which can move the gradients at and beside Sn. In our tests it moved some heavy elements' by next to nothing, and Bi's in Bi₂Se₃ by over half.", "The remaining notes are on the crystal's structure and ground state.", "r²SCAN puts grey tin, the reference for Sn, about 0.1 eV per atom too far below white tin, the metal (against the real difference in Mehl et al., arXiv:2010.07168). So a metal's formation energy can be about 0.1 eV too high for each Sn atom, as our fit to measured intermetallics also finds, with a wide scatter. That changes its energy above the hull only where elemental Sn is a competing phase."], "structure": {"cell": {"a": 4.812, "c": 19.177}, "sites": [["Sr", "1a", 0, 0, 0], ["Sr", "2g", 0, 0, 0.255], ["Y", "1b", 0, 0, 0.5], ["Sn", "1c", 0.5, 0.5, 0], ["Sn", "1d", 0.5, 0.5, 0.5], ["Sn", "2h", 0.5, 0.5, 0.2506], ["Sn", "4i", 0, 0.5, 0.1267], ["Sn", "4i", 0, 0.5, 0.3808]], "relaxed_in": "r²SCAN", "starting_structure": "a calculated one from the Alexandria database"}, "values": {"sites": {"Sn1": {"isomer_shift_mm_per_s": 2.61, "quadrupole_splitting_mm_per_s": -1.23, "Vzz_1e21_V_per_m2": 14.8, "asymmetry": 0, "Vzz_axis": "along c"}, "Sn2": {"isomer_shift_mm_per_s": 2.48, "quadrupole_splitting_mm_per_s": -1.01, "Vzz_1e21_V_per_m2": 12.2, "asymmetry": 0, "Vzz_axis": "along c"}, "Sn3": {"isomer_shift_mm_per_s": 2.62, "quadrupole_splitting_mm_per_s": -1.25, "Vzz_1e21_V_per_m2": 15.1, "asymmetry": 0, "Vzz_axis": "along c"}, "Sn4": {"isomer_shift_mm_per_s": 2.59, "quadrupole_splitting_mm_per_s": -1.12, "Vzz_1e21_V_per_m2": 13.5, "asymmetry": 0.02, "Vzz_axis": "at right angles to c"}, "Sn5": {"isomer_shift_mm_per_s": 2.55, "quadrupole_splitting_mm_per_s": -1.33, "Vzz_1e21_V_per_m2": 16.1, "asymmetry": 0.02, "Vzz_axis": "at right angles to c"}}, "mean_isomer_shift_mm_per_s": 2.57}, "ground_state": {"method": "r²SCAN", "program": "dft", "energy_above_hull_meV_per_atom": 78, "magnetic_order": "none"}, "notes_on_the_results": {"notes": ["At Sn4, a coarser mesh of k-points changes the quadrupole splitting by 0.06 mm/s.", "By Löwdin's projections, Sn1's valence shell holds 1.51 s and 2.43 p electrons, of which the p orbital along the axis of Vzz holds 0.69 electrons, and the two across it 0.87 each on average; Sn3's valence shell holds 1.51 s and 2.44 p electrons, of which the p orbital along the axis of Vzz holds 0.69 electrons, and the two across it 0.87 each on average; Sn5's valence shell holds 1.53 s and 2.50 p electrons, of which the p orbital along the axis of Vzz holds 0.70 electrons, and the two across it 0.90 each on average. These counts move charge from anions to cations, so they compare only between sites with like neighbours, and to about 0.03 electron. In our tests an imbalance of under 0.2 electron followed the gradient poorly. In a few test crystals an s electron was worth about +3.6 mm/s of shift, and a p electron −0.4."]}, "run_times": {"this_property": ["r²SCAN single point with electric field gradients (16 atoms, 484 k-points): 11 s on 16 vCPUs (AMD EPYC).", "r²SCAN single point with electric field gradients (16 atoms, 200 k-points): 43 s on 4 vCPUs (Intel Xeon).", "r²SCAN single point (16 atoms, 484 k-points): 30 s on 16 vCPUs (AMD EPYC).", "Together these used 14 vCPU-minutes."]}}